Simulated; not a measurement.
{"formula": "LiBa4Sb3O12", "space_group": "Im-3m", "property": "effective masses", "method": {"name": "r²SCAN without spin–orbit coupling or phonons, as the bare bands' conductivity masses, averaged over each edge's carriers at 300 K", "program": "The DFT code and BoltzTraP2 26.3.1", "known_error": "In our tests against HSE06 with spin–orbit coupling, r²SCAN's mean masses were 8% off for the electrons of 12 semiconductors and 13% off for the holes of nine, which were mostly too light."}, "notes": ["The distance to the next band is the least at one k-point, among the states within 0.1 eV of the edge.", "The calculated cell is nearly 4 copies of a smaller one. That folds the bands, so the next band can be the same one, brought from another wavevector.", "The remaining notes are on the crystal's structure and ground state.", "The gap in r²SCAN is typically 20 to 30% too narrow, by our tests."], "values": {"electron_mass_mₑ": 0.4, "electron_density_of_states_mass_mₑ": 0.39, "effective_density_of_conduction_states_at_300_K_per_cm3": 6.1e+18, "distance_to_the_next_conduction_band_eV": 3.06, "hole_mass_mₑ": 2.4, "hole_density_of_states_mass_mₑ": 6.1, "effective_density_of_valence_states_at_300_K_per_cm3": 3.8e+20, "distance_to_the_next_valence_band_eV": 0.0}, "structure": {"cell": {"a": 8.239}, "sites": [["Li", "2a", 0, 0, 0], ["Ba", "8c", 0.25, 0.25, 0.25], ["Sb", "6b", 0, 0.5, 0.5], ["O", "12d", 0.25, 0, 0.5], ["O", "12e", 0.269, 0, 0]], "relaxed_in": "r²SCAN", "starting_structure": "a calculated one from the Materials Project"}, "ground_state": {"method": "r²SCAN", "program": "dft", "energy_above_hull_meV_per_atom": 0, "magnetic_order": "none"}, "notes_on_the_results": {"notes": ["Three bands meet at the valence top."]}, "run_times": {"this_property": ["r²SCAN single point with band energies, 2 runs (20 atoms, 32 k-points): 13 s (bands at 8 k-points) and 15 s (bands at 16 k-points) on 4 vCPUs (AMD EPYC).", "r²SCAN single point with band energies, 4 runs (20 atoms, 32 k-points): from 11 s (bands at 88 k-points) to 41 s (bands at 320 k-points) on 16 vCPUs (AMD EPYC), summing to 86 s.", "BoltzTraP2, band interpolation and Boltzmann transport (20 atoms, 7 bands, 213 irreducible k-points): 11 s on 4 vCPUs (AMD EPYC).", "Together these used 26 vCPU-minutes."]}}